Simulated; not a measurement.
{"formula": "LaFeIn", "space_group": "C2/m", "property": "magnetic ordering temperature, exchange couplings and magnons", "method": {"name": "r²SCAN linear response, with a classical Monte Carlo", "program": "The DFT code and UppASD 6.0.2"}, "notes": ["These values belong to the calculated collinear order, which may well not be the real one, and another order would have others.", "The spins are turned slightly, with all the electrons free to relax, and the energy is mapped on E = −Σ J e·e over pairs of unit vectors, so a positive J favours parallel spins.", "The Curie–Weiss temperature is much rougher than an ordering temperature, and can have the wrong sign where couplings compete.", "A coupling's neighbours are the number of such pairs that an atom of its first site has, on average.", "The remaining notes are on the crystal's structure and ground state.", "r²SCAN puts the magnetic metals Cr, Fe and Co too low in energy beside many of their compounds, so one that has been made can seem unstable, most of all where that element is among its competing phases.", "r²SCAN can give a metal moments that are too large, or that the real one lacks, and can choose the wrong order."], "caution": "Some of these results are doubtful; see the notes after them.", "values": {"neel_temperature_K": 366, "mean_field_temperature_K": 802, "curie_weiss_temperature_K": 698, "model_keeps_the_order": true, "magnon_bandwidth_meV": 454, "fastest_magnon_speed_km_per_s": null, "slowest_magnon_speed_km_per_s": null, "mean_spins_with_what_they_induce_μB": {"Fe": 1.97}, "chief_couplings": [{"pair": "Fe–Fe", "distance_Å": 2.5, "neighbours": 2, "spins": "parallel", "J_meV": 94.5}, {"pair": "Fe–Fe", "distance_Å": 4.38, "neighbours": 2, "spins": "parallel", "J_meV": -9.4}, {"pair": "Fe–Fe", "distance_Å": 5.09, "neighbours": 2, "spins": "parallel", "J_meV": -5.2}, {"pair": "Fe–Fe", "distance_Å": 5.3, "neighbours": 2, "spins": "parallel", "J_meV": 7.4}, {"pair": "Fe–Fe", "distance_Å": 6.67, "neighbours": 2, "spins": "parallel", "J_meV": 4.0}, {"pair": "Fe–Fe", "distance_Å": 6.87, "neighbours": 4, "spins": "opposed", "J_meV": 0.39}, {"pair": "Fe–Fe", "distance_Å": 6.87, "neighbours": 4, "spins": "parallel", "J_meV": -0.38}]}, "structure": {"cell": {"a": 13.034, "b": 4.375, "c": 5.299, "beta": 106.75}, "sites": [["La", "4i", 0.1266, 0, 0.3238], ["Fe", "4i", 0.2135, 0, 0.8992], ["In", "4i", 0.4183, 0, 0.2066]], "relaxed_in": "r²SCAN", "starting_structure": "a calculated one from the Alexandria database"}, "ground_state": {"method": "r²SCAN", "program": "dft", "energy_above_hull_meV_per_atom": 234, "magnetic_order": "antiferromagnetic"}, "notes_on_the_results": {"notes": ["In this calculation it is a metal. The moment on La (0.22 μB) counts as induced, and not as a spin. Induced moments are by Hirshfeld's partitioning.", "All of one atom's couplings add up to: Fe +207 meV. In such a sum each counts as positive where it favours this order. The model fades them out between 12 and 24 Å, and each sum is of the faded ones, though the chief couplings are given whole. In the model, parallel spins lie 13 meV per spin above this order, with the structure held.", "In the model this order is stable against every small turn, so no spiral, canting or other order lies lower.", "The magnons are from linear spin-wave theory without anisotropy. The higher magnons would be broadened by the electrons' spin flips.", "The response is on a k-mesh of 360 points, with a smearing of 0.1 eV.", "A metal's distant couplings converge slowly. In our test on 142 metals of up to 16 atoms, by the force theorem, a k-mesh 1.5 times as fine, with the couplings faded out by 36 Å, changed the mean-field temperature by a median 1%. It changed those stiffnesses and magnon speeds that we would give as values by a median 3%, and one in ten by over 14%, and it reversed the order's stability against small turns in 9 of the metals.", "With all its spins parallel, the crystal lies 5.9 meV per spin above this order in r²SCAN, which is far less than in the model. The long magnons' speed rests on that energy, so the model's, 11 to 26 km/s, isn't given as a value."]}, "run_times": {"this_property": ["r²SCAN single point (12 atoms, 50 k-points, spin-polarised, light settings): 22 s on 4 vCPUs (Intel Xeon).", "r²SCAN single point with exchange couplings (12 atoms, 360 k-points, spin-polarised): 17 min on 16 vCPUs (Intel Xeon).", "UppASD, classical Heisenberg Monte Carlo temperature scan with the model's ground state and spin waves (4 spins and 1,568 couplings per cell, supercells of some thousands of spins): 9.1 min on 2 vCPUs (AMD EPYC).", "Together these used 4.9 vCPU-hours."]}}